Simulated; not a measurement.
{"formula": "BaLa2O4", "space_group": "Pnma", "property": "barrier to an ion's migration", "of": {"ion": "O", "charge": -2, "mechanism": "interstitial", "path": "the easiest that leads in all three directions"}, "method": {"name": "r²SCAN in a supercell, on paths from nudged elastic bands in the learned potential PET-MAD", "program": "The DFT code, with UPET 0.3.1 and ASE 3.30 for the paths", "known_error": "For insulators' own interstitials we have compared only four barriers with measurements, and plain r²SCAN was 0.2 to 0.4 eV too low for F in three fluorites, and 0.06 for Ag in AgBr; the highest of those barriers is about 1.0 eV."}, "notes": ["The barrier is the least energy, above the lowest form of one isolated interstitial, at which the hops that were found join into one network in three directions. The energy to make the interstitial, its binding to other defects, and zero-point motion are left out.", "The potential's own figures and the hops' lengths come from structures that the learned potential PET-MAD relaxed and DFT didn't. The potential was trained on r²SCAN, and has no notion of charge.", "An element's sites are numbered in the order in which the structure lists them.", "The search follows a limited number of forms and hops, and can miss a lower path.", "Fixed settings of the search for hops, unless a run says otherwise: BFGS relaxes the defect's forms to 0.015 eV/Å or for 150 steps, whichever comes first. Each hop is first relaxed halfway along, in up to 5 of the roomiest ways past the atoms in between. Only hops that may bear on a barrier, and a few more, get a band, by one of those ways. Another way gets one only if its middle lies below that band's top, so a lower way can be missed. A band starts with 5 to 9 images between its ends, and has springs of 1 eV/Å² and the improved tangent. FIRE moves it to 0.3 eV/Å or for 25 steps, and then, with its top image climbing and looser limits for the others, to 0.04 eV/Å or for 80 steps. A band that passes a resting place is split there. A top image that hasn't settled is then moved on its own, by BFGS. A hop is given up if its ends relax to other places, if over 0.12 eV/Å is left on its top image, or if an atom jumps over 2.2 Å between images. In a larger cell BFGS relaxes each form and saddle to 0.01 eV/Å or for 110 steps, with a saddle kept from moving along its unstable mode, or along its band if none is found. It counts as lost there if its fastest atom's distance to one of its 4 nearest neighbours changes by over 0.3 Å. Any band still running 120 minutes into the search is stopped, and so is any relaxation at 180 minutes.", "Fixed settings of the denser bands in PET-MAD: up to 12 hops that still have no saddle, and may decide the easiest path or the barrier that was asked for, get such bands from two starts, and keep the lower. Those have 7 to 35 images between their ends, whatever number the run has set, and springs of 5 eV/Å². FIRE moves them whole for up to 250 steps, and only then do their top images climb, by BFGS. They are given up 220 minutes into the search, and in this potential the search's other two limits on time are 180 minutes longer than usual.", "Fixed settings of DFT's correction of a hop: it takes up to 10 quasi-Newton steps, which start from the potential's force constants and move no atom over 0.2 Å. They end once the next is predicted to change the energy by under 0.02 eV, or 0.06 after the last that is allowed, and that change is added. A saddle whose first forces reach 0.15 eV/Å (rms) is also tested by a step off it, if any step is left.", "The remaining notes are on the crystal's structure and ground state.", "The gap in r²SCAN is typically 20 to 30% too narrow, by our tests."], "caution": "Some of these results are doubtful; see the notes after them.", "values": {"barrier_in_all_three_directions_eV": 1.19, "hops_calculated_in_DFT": [{"between": "form A and form C", "length_Å": 2.65, "saddle_above_the_lowest_form_eV": 1.0}, {"between": "form B and form C", "atoms_move_by_Å": [2.46, 1.18], "saddle_above_the_lowest_form_eV": 1.0}, {"between": "form A and form B", "atoms_move_in_step": false, "atoms_move_by_Å": [3.03, 2.72, 1.18], "saddle_above_the_lowest_form_eV": 1.13}, {"between": "form A and form A", "atoms_move_by_Å": [2.91, 2.72], "saddle_above_the_lowest_form_eV": 1.13}, {"between": "form B and form B", "atoms_move_by_Å": [3.03, 2.93, 1.18, 1.18], "saddle_above_the_lowest_form_eV": 1.14}, {"between": "form A and form B", "atoms_move_by_Å": [2.93, 2.91, 1.18], "saddle_above_the_lowest_form_eV": 1.14}, {"between": "form B and form B", "atoms_move_by_Å": [2.93, 2.67, 1.58, 1.18], "saddle_above_the_lowest_form_eV": 1.19}, {"between": "form A and form B", "atoms_move_by_Å": [2.93, 2.71, 1.58], "saddle_above_the_lowest_form_eV": 1.19}, {"between": "form B and form C", "atoms_move_by_Å": [2.53, 2.26, 1.58], "saddle_above_the_lowest_form_eV": 1.21}, {"between": "form B and form C", "atoms_move_by_Å": [2.93, 2.45, 1.58], "saddle_above_the_lowest_form_eV": 1.25}, {"between": "form B and form B", "atoms_move_by_Å": [3.71, 2.93, 1.58, 1.18], "saddle_above_the_lowest_form_eV": 1.36}, {"between": "form A and form C", "atoms_move_by_Å": [4.05, 2.72], "saddle_above_the_lowest_form_eV": 1.36}, {"between": "form A and form B", "atoms_move_by_Å": [3.71, 2.72, 1.58], "saddle_above_the_lowest_form_eV": 1.36}], "energy_above_the_lowest_form_eV": {"form A": 0.0, "form B": 0.09}, "neighbours_of_the_ion_that_moves_farthest": {"at_the_limiting_saddle": "1 La at 2.19 Å and 2 Ba at 2.35 to 2.45 Å", "nearest_other_atom_there": "O at 2.71 Å", "nearest_La_there_had_they_not_moved": "2.12 Å", "nearest_La_when_it_is_on_its_lattice_site": "3 at 2.48 to 2.55 Å"}, "by_the_learned_potential_alone": {"barrier_in_all_three_directions_without_size_correction_eV": 1.2, "energies_along_the_limiting_hop_without_size_correction_eV": [0.0, 0.31, 0.81, 0.93, 1.21, 0.97, 0.43, 0.12, 0.0], "limiting_hop_bows_by_Å": 0.7}}, "structure": {"cell": {"a": 10.715, "b": 3.703, "c": 12.652}, "sites": [["Ba", "4c", 0.2508, 0.25, 0.1456], ["La", "4c", 0.0733, 0.25, 0.8851], ["La", "4c", 0.0844, 0.25, 0.3886], ["O", "4c", 0.0684, 0.25, 0.5778], ["O", "4c", 0.2852, 0.25, 0.8219], ["O", "4c", 0.3726, 0.25, 0.5164], ["O", "4c", 0.4915, 0.25, 0.2837]], "relaxed_in": "r²SCAN", "starting_structure": "a calculated one from the Materials Project"}, "ground_state": {"method": "r²SCAN", "program": "dft", "energy_above_hull_meV_per_atom": 0, "magnetic_order": "none"}, "notes_on_the_results": {"notes": ["The supercell has 84 atoms and repeats every 10.7 Å, with the crystal's lattice held. The interstitial is made by adding O²⁻, against a uniform background charge, so no polaron goes with it.", "As the potential relaxes it in this supercell, without DFT, the interstitial can rest in several forms. Form A is at (0.20, 0.75, 0.46), with 3 La at 2.32 to 2.41 Å, 1 Ba at 2.37 Å and 5 O at 2.50 to 2.91 Å. Form B, which is 0.07 eV higher, is a pair of O atoms 2.62 Å apart, in place of one on a site of O2. Form C, which is 0.78 eV higher, is at (0.29, 0.25, 0.34), with 3 La at 2.24 to 2.32 Å, 1 Ba at 2.53 Å and 4 O at 2.53 to 2.73 Å.", "The barrier isn't corrected for the strain between the defect and its periodic copies, which is often worth 0.1 eV. The potential's correction, from a cell of 168 atoms (15.4 Å), wasn't applied, since not every form and saddle could be followed into that cell. By a sum over point charges, the charge's interaction with its copies makes the barrier too high by about 0.5 eV divided by the static permittivity, which wasn't calculated.", "On the potential's interstitial and saddle, r²SCAN found forces of 0.08 eV/Å (rms). Relaxing them in r²SCAN moved atoms by up to 0.08 Å. That took 1 step for the interstitial and 1 step for the saddle.", "Of 80 candidate hops, the potential has a finished band for 49. The search dropped 5 of the 80 beforehand, for lying over about 5 eV halfway or for sliding to another resting place. With no correction for the cell's size, it has the limiting hop's top at 1.21 eV. The lowest hops that this calculation left to the potential are one from form A to form B, of 1.18 Å in the ac plane, with its top at 0.07 eV; one from form B to form B, in which 4 atoms move together, by 2.93, 2.93, 1.18 and 1.18 Å, at 1.03 eV; one from form C to form C, in which 2 atoms move together, by 2.03 and 2.03 Å, at 1.04 eV. Those with no finished band include one from form B to form B, in which 3 atoms move, by 3.70, 1.18 and 1.18 Å, whose roughly relaxed middle lies at 2.09 eV.", "The easiest path, which crosses the crystal along b, takes 1.00 eV, by a calculation that rests partly on structures which only the potential relaxed.", "The saddle that limits the potential's easiest path in the larger cell lies there at 0.85 eV, against 1.04 eV in the supercell, so the cell's size may matter more than usual.", "In the supercell the potential has 1.04 eV for the saddle that limits its own easiest path, and on the same structures, with no atom moved, a second potential, PET-OMat, has 1.10 eV."]}, "run_times": {"this_property": ["The learned potential PET-MAD, relaxations and nudged elastic bands for an interstitial's hops, then single points of the smaller cell in PET-OMat (85 atoms, at least 49 paths, minima and saddles relaxed again with 169 atoms): 2.9 h on 16 vCPUs (Intel Xeon).", "The learned potential PET-MAD, finite-difference Hessian to precondition DFT's steps, 15 runs (85 atoms): 62 s to 1.8 min each on 4 vCPUs, summing to 20 min.", "r²SCAN single point, 30 runs (85 atoms, 1 k-point, charged cell): 35 to 58 s each on 4 vCPUs (AMD EPYC), summing to 22 min.", "Together these used 48 vCPU-hours."]}}